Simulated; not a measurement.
{"formula": "CaBi2HfO6", "space_group": "R3", "property": "point defect", "of": {"defect": "Nb on Hf's site"}, "method": {"name": "HSE06 supercell at one k-point, with the atoms held where r²SCAN left them after a search in PBEsol, and corrected for its size", "program": "VASP 6.6.1, with our DFT code for the band gap and the permittivities, and pydefect 0.10.1 for the correction"}, "notes": ["Charges from +1 to −3 were calculated, in a supercell of 60 atoms whose images lie 10.3 Å apart. There, at one mean-value k-point, away from Γ, VASP relaxed 19 defect structures with PBEsol, and then, with r²SCAN, the best at each charge that the defect held. A relaxation stops, often at its first step in the second functional, once it is predicted to gain under 4 meV more in the first or 8 meV in the second, and that gain is counted. One that runs out of steps may have up to 50 meV left. The size correction (after Kumagai and Oba) uses a static permittivity of 24 to 36 by axis.", "Where Nb has a partly filled d or f shell, its levels are less sure, since its structures and spins come from semilocal functionals, and a hybrid too can misplace such a shell.", "Each charge's spin was chosen at a k-point that splits degenerate levels, and in PBEsol unless another came close there, so a higher one may be the true one. Only the nearest neighbours are listed, so longer bonds may be left out.", "The remaining notes are on the crystal's structure and ground state.", "With spin–orbit coupling a gap in r²SCAN is usually too narrow, so it needn't be nearer the real one than the gap without."], "caution": "Some of these results are doubtful; see the notes after them.", "values": {"host_band_gap_eV": 4.29, "stable_charges": [1, -1, -3], "transition_levels": [{"charges": "+1/-1", "above_valence_band_eV": 3.27, "below_conduction_band_eV": 1.01}, {"charges": "-1/-3", "above_valence_band_eV": 3.54, "below_conduction_band_eV": 0.75}]}, "structure": {"cell": {"a": 5.913, "c": 14.847}, "sites": [["Ca", "3a", 0, 0, 0], ["Bi", "3a", 0, 0, 0.2172], ["Bi", "3a", 0, 0, 0.7148], ["Hf", "3a", 0, 0, 0.5053], ["O", "9b", 0.0123, 0.4195, 0.78], ["O", "9b", 0.0284, 0.7519, 0.6079]], "relaxed_in": "r²SCAN", "starting_structure": "a calculated one from the Alexandria database"}, "ground_state": {"method": "r²SCAN", "program": "our DFT code", "energy_above_hull_meV_per_atom": 54, "magnetic_order": "none"}, "notes_on_the_results": {"notes": ["VASP then ran HSE06 on six of the defect's structures and on the perfect cell, with the atoms held. Those are the states that were stable in r²SCAN or might become so, with any other spin that lay lowest in PBEsol but that neither of the two could hold, and the hybrid hasn't tested any other charge. The valence-band top is the perfect cell's highest level, moved by r²SCAN's step from its k-point to the true top, and the gap of 4.3 eV is HSE06's by our DFT code. These values leave out spin–orbit coupling, which narrows the ground state's gap by 0.59 eV.", "As the Fermi level rises through the gap, the defect's charge goes from +1 to −1, then −3. (+1/−1) lies 3.27 eV above the valence-band top and 1.01 eV below the conduction-band bottom. It takes more than one electron at once (negative U), and there the charge 0 lies 0.20 eV higher. (−1/−3) lies 3.54 eV above the valence-band top and 0.75 eV below the conduction-band bottom. It takes more than one electron at once (negative U), and there the charge −2 lies 0.22 eV higher.", "Counting from the valence-band top, the study from r²SCAN's energies, in the same gap, has (+1/0) at 3.13 eV; (0/−1) at 3.31 eV; (−1/−3) at 3.49 eV. That study's energy at a charge of 0 isn't plain r²SCAN's, whose self-interaction tends to spread a carrier. The trapped electron's energy is taken from its orbital, as calculated in the same structure without that carrier.", "At a charge of +1, it has 6 O at 1.93 to 2.17 Å, where Hf had 6 O at 2.04 to 2.18 Å. At a charge of −1, it has 6 O at 1.97 to 2.27 Å, where Hf had 6 O at 2.04 to 2.18 Å, and lies 0.3 Å off the site, and one Bi atom has moved 0.9 Å towards the defect's site. At a charge of −3, it has 6 O at 1.91 to 2.30 Å, where Hf had 6 O at 2.04 to 2.18 Å, and lies 0.3 Å off the site, and 2 Bi atoms have moved 0.7 to 0.8 Å off their sites.", "With self-interaction taken out, the study in r²SCAN traps an electron 1.16 eV from the conduction-band bottom, at a charge of 0. Methods can differ by half an eV or more on such a carrier, even on one structure.", "In the study in r²SCAN, the last electron at a charge of −3 is bound hardly more deeply, if at all, than one that traps itself in the perfect crystal, which gains 0.97 eV with its self-interaction avoided. So it may belong or pass to the host, and that charge may not be stable. In such a compound of Bi, HSE06's gap may be too wide as well as too narrow, and the levels' depths err with it.", "The remaining notes are on the crystal's structure and ground state.", "Without spin–orbit coupling, a wide gap in r²SCAN of an oxide of Bi is typically within about 10% of the measured edge of absorption."], "on_the_method": {"known_error": "Twenty donors' levels were 0.13 eV from measured ones on average, but the eight deeper than 0.1 eV were 0.3 off and the worst 1.2."}}, "run_times": {"this_property": ["Our DFT code, r²SCAN single point (10 atoms, 4×4×4 k-mesh): 7 s on 4 vCPUs (AMD EPYC).", "Our DFT code, HSE06 single point with band energies (10 atoms, 50 k-points, bands at 2 k-points): 36 s on 16 vCPUs (AMD EPYC).", "Our DFT code, r²SCAN single point with band energies (10 atoms, 5×5×5 k-mesh, bands at 4 k-points): 10 s on 4 vCPUs (AMD EPYC).", "Our DFT code, r²SCAN DFPT Γ-point phonons, permittivity and Born charges with their ground state (10 atoms, 4×4×4 k-mesh, further k-points of its own for the field's response): 26 s on 16 vCPUs (AMD EPYC).", "pydefect, finite-size charge corrections, 32 runs: 2 to 3 s each on 4 vCPUs (AMD EPYC), summing to 79 s.", "Its runs, timed or not, include those on the perfect crystal, and the semilocal search for the defect's structures."]}}